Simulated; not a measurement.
{"material": "amorphous Ga₆₅Al₂₉Sn₆ oxide", "family": "amorphous oxide semiconductors", "design": {"base": "Ga", "second": "Al", "second_percent": 29, "third": "Sn", "third_percent": 6, "fourth": null, "fourth_percent": 0}, "nominal_atomic_percent": {"Al": 11.46, "Ga": 25.69, "O": 60.47, "Sn": 2.37}, "method": "One cell of this glass, which learned potentials quenched from the melt and DFT then relaxed. One cell's values scatter about the glass's. Springs kept the hot anions from pairing. So fast a quench leaves more disorder than a real glass has, and the composition may really crystallise or unmix. VASP then calculated the cells in r²SCAN+rVV10 at one k-point, without spin. A cell counts as relaxed if no force is over 0.15 eV/Å. A learned potential proposes how the ions follow a strain or a field, and directions in which it slides are pinned. That can leave one cell's modulus a fifth too high. The moduli are Voigt's averages, an upper bound. Neighbours are counted within 1.32 times the cation's usual distance to its three nearest anions, and their means are over the cations. The mean bond length averages each kind of bond's median. The formation energy is from the elements' crystals and molecules, whose runs had their own cutoff and k-meshes, with no correction. The electrons' responses are plain r²SCAN's. The spectrum is of independent electrons on a finer mesh, with the empty bands raised by HSE06's shift. Tauc's line is fitted where α is 30,000 to 200,000 per cm, and no gap is given where it ends well below the cells' lowest transitions. The index is at 633 nm, from ε∞ in a finite field, with that spectrum's dispersion.", "check_against_measurements": {"summary": "Against measurements on dense films and bulk glasses of oxides and oxynitrides, this method's mean error, and its root-mean-square error in a change, were: density 1% low and 5% (45 cases); Young's modulus 18% low and 21% (29 cases); index 1% high and 3% (34 cases); dielectric constant κ 3% low and 37% (76 cases); Tauc gap 13% low and 23% (31 cases, and 1 with no value). Over amorphous materials of all sorts, they were 1% high and 2% for 50 bond lengths, and 1% high and 13% for 53 coordination numbers. No formation energy or thermal conductivity was compared.", "properties": {"density": {"bar": "met", "least_change_taken_as_resolved": "12%"}, "Young's modulus": {"bar": "missed, with an error in a change of 21% (23% among films), against a bar of 11% and 64% for predicting no change", "least_change_taken_as_resolved": "26%"}, "refractive index": {"bar": "missed, with an error in a change of 4.1% among films, against a bar of 3.5% and 19% for predicting no change", "least_change_taken_as_resolved": "7%"}, "dielectric constant κ": {"bar": "missed, with an error in a change of 37% (45% among films), against a bar of 15% and 90% for predicting no change", "least_change_taken_as_resolved": "57%"}, "mean bond length": {"bar": "missed, with an error in a change of 2.7% among films, against a bar of 2% and 22% for predicting no change", "least_change_taken_as_resolved": "4%"}, "mean coordination number": {"bar": "missed, with an error in a change of 13% (15% among films), against a bar of 10% and 69% for predicting no change", "least_change_taken_as_resolved": "17%"}}}, "atoms_in_the_cell": {"Al": 11, "Ga": 25, "O": 60, "Sn": 3}, "density_g_per_cm3": 4.906, "youngs_modulus_gpa": 128.66, "mean_coordination": 4.821, "mean_bond_length_angstrom": 1.902, "formation_energy_ev_per_atom": -2.319, "static_dielectric_constant": 10.663, "refractive_index": 1.85, "bulk_modulus_gpa": 109.163, "shear_modulus_gpa": 49.349, "electronic_dielectric_constant": 3.336, "hse06_gap_between_levels_at_gamma_ev": 3.684, "failures": [], "structure_from_the_learned_potential": {"cubic_cell_side_angstrom": 10.44, "positions_angstrom": {"Al": [[9.216, 6.387, 9.064], [0.6, 1.225, 6.191], [1.9, 6.75, 9.502], [8.185, 3.411, 7.956], [5.715, 3.23, 6.3], [7.943, 1.156, 5.619], [2.366, 5.222, 1.853], [10.307, 10.02, 4.166], [4.931, 8.698, 2.807], [4.432, 7.046, 0.9], [10.115, 8.88, 10.013]], "Ga": [[5.877, 1.434, 3.6], [9.128, 1.695, 2.436], [2.312, 9.882, 8.619], [1.936, 3.663, 10.092], [9.64, 4.822, 1.378], [4.517, 0.101, 0.524], [1.349, 0.619, 1.088], [4.477, 2.158, 8.91], [10.229, 7.438, 2.593], [5.386, 10.432, 6.953], [3.843, 7.787, 7.043], [0.013, 1.46, 8.947], [10.408, 4.217, 6.438], [7.253, 8.814, 4.843], [2.467, 3.832, 5.072], [2.265, 7.648, 3.997], [2.962, 4.682, 7.575], [7.702, 5.895, 6.418], [5.019, 6.478, 4.394], [7.572, 0.767, 9.657], [3.156, 0.031, 4.726], [3.622, 2.623, 2.364], [7.253, 6.209, 1.283], [5.748, 5.48, 8.829], [6.337, 3.108, 0.558]], "O": [[1.158, 0.579, 7.745], [7.863, 7.804, 6.233], [5.732, 1.34, 10.205], [6.607, 5.69, 4.764], [7.533, 2.508, 6.573], [3.423, 6.952, 5.347], [2.884, 6.45, 0.476], [5.066, 1.807, 7.195], [7.301, 6.558, 8.416], [7.063, 9.358, 10.185], [3.784, 0.3, 9.214], [8.004, 0.952, 1.235], [0.85, 2.103, 0.005], [2.873, 3.004, 8.573], [0.277, 7.093, 9.976], [0.908, 4.632, 0.984], [5.411, 8.626, 7.609], [4.394, 8.789, 1.033], [0.482, 8.36, 4.057], [3.098, 0.988, 1.484], [9.23, 5.063, 7.794], [8.541, 9.409, 3.638], [5.584, 8.257, 4.437], [6.506, 0.121, 5.33], [3.65, 9.805, 6.389], [9.528, 0.446, 5.614], [5.766, 6.314, 0.092], [9.217, 8.158, 8.615], [4.005, 3.984, 6.124], [1.381, 0.205, 4.972], [1.596, 5.088, 6.221], [7.876, 2.702, 9.577], [0.945, 2.796, 5.475], [4.195, 6.087, 7.961], [0.167, 0.59, 2.582], [6.009, 3.147, 4.551], [9.902, 2.62, 7.617], [1.306, 9.672, 10.277], [9.529, 8.628, 1.275], [2.441, 8.054, 8.309], [3.98, 1.519, 4.068], [5.355, 3.792, 9.572], [8.554, 5.531, 0.047], [7.932, 1.787, 3.884], [3.262, 9.114, 3.468], [6.595, 4.509, 7.322], [6.695, 7.754, 2.134], [6.934, 4.469, 1.903], [1.676, 5.133, 8.874], [5.434, 2.435, 2.064], [2.777, 4.074, 3.316], [4.304, 6.707, 2.684], [7.198, 0.11, 7.826], [3.255, 3.84, 0.957], [5.87, 10.244, 2.555], [8.902, 4.737, 5.335], [1.472, 6.509, 2.78], [8.958, 6.134, 2.558], [9.317, 3.486, 2.597], [9.397, 0.135, 9.571]], "Sn": [[7.672, 9.445, 1.704], [7.321, 8.568, 8.234], [7.663, 4.099, 3.815]]}}, "structure_relaxed_by_dft": {"cubic_cell_side_angstrom": 10.434, "positions_angstrom": {"Al": [[9.205, 6.385, 9.061], [0.59, 1.234, 6.189], [1.885, 6.746, 9.496], [8.184, 3.421, 7.945], [5.719, 3.234, 6.301], [7.93, 1.152, 5.629], [2.362, 5.212, 1.849], [10.299, 10.012, 4.17], [4.924, 8.677, 2.805], [4.416, 7.03, 0.898], [10.116, 8.872, 10.007]], "Ga": [[5.872, 1.427, 3.612], [9.13, 1.695, 2.442], [2.321, 9.878, 8.591], [1.928, 3.659, 10.081], [9.626, 4.82, 1.376], [4.537, 0.098, 0.542], [1.356, 0.61, 1.088], [4.475, 2.151, 8.909], [10.219, 7.435, 2.589], [5.376, 10.429, 6.955], [3.84, 7.783, 7.041], [0.008, 1.463, 8.942], [10.412, 4.223, 6.426], [7.245, 8.806, 4.826], [2.483, 3.822, 5.065], [2.253, 7.629, 4.005], [2.965, 4.686, 7.569], [7.708, 5.899, 6.409], [5.008, 6.461, 4.402], [7.573, 0.777, 9.65], [3.147, 0.024, 4.725], [3.63, 2.627, 2.364], [7.244, 6.212, 1.298], [5.756, 5.482, 8.828], [6.347, 3.109, 0.562]], "O": [[1.159, 0.588, 7.736], [7.866, 7.808, 6.225], [5.746, 1.34, 10.196], [6.611, 5.692, 4.757], [7.526, 2.509, 6.573], [3.415, 6.939, 5.354], [2.869, 6.437, 0.473], [5.059, 1.812, 7.185], [7.306, 6.564, 8.42], [7.052, 9.351, 10.175], [3.797, 0.293, 9.209], [7.994, 0.964, 1.234], [0.846, 2.098, 0.015], [2.869, 3.0, 8.561], [0.265, 7.083, 9.984], [0.903, 4.62, 0.984], [5.422, 8.614, 7.603], [4.385, 8.769, 1.028], [0.473, 8.35, 4.068], [3.105, 0.988, 1.48], [9.231, 5.063, 7.79], [8.537, 9.415, 3.63], [5.564, 8.252, 4.447], [6.485, 0.131, 5.314], [3.627, 9.789, 6.409], [9.515, 0.444, 5.616], [5.76, 6.31, 0.101], [9.221, 8.159, 8.608], [4.022, 3.994, 6.119], [1.37, 0.208, 4.972], [1.607, 5.098, 6.206], [7.892, 2.714, 9.571], [0.951, 2.795, 5.459], [4.204, 6.089, 7.956], [0.171, 0.574, 2.583], [6.004, 3.15, 4.552], [9.9, 2.619, 7.595], [1.31, 9.66, 10.264], [9.509, 8.622, 1.266], [2.43, 8.037, 8.309], [3.971, 1.525, 4.078], [5.359, 3.79, 9.562], [8.537, 5.529, 0.044], [7.931, 1.786, 3.893], [3.254, 9.1, 3.462], [6.601, 4.515, 7.317], [6.683, 7.765, 2.153], [6.925, 4.465, 1.912], [1.66, 5.134, 8.857], [5.443, 2.422, 2.063], [2.796, 4.092, 3.31], [4.308, 6.7, 2.681], [7.209, 0.119, 7.806], [3.259, 3.839, 0.948], [5.85, 10.234, 2.54], [8.906, 4.737, 5.325], [1.464, 6.494, 2.772], [8.932, 6.134, 2.561], [9.31, 3.49, 2.606], [9.391, 0.129, 9.568]], "Sn": [[7.662, 9.45, 1.699], [7.327, 8.573, 8.227], [7.657, 4.09, 3.818]]}}, "run_times": ["melt and quench on the learned potential PET-MAD-S 1.6 (with VASP's single points, to correct its pressure), 6 runs (96 to 101 atoms): 2,041 to 4,672 s each on 16 vCPUs (AMD EPYC, Intel Xeon).", "r²SCAN+rVV10 relaxation in VASP, 6 runs (96 to 101 atoms): 486 to 1,425 s each on 16 vCPUs (AMD EPYC, Intel Xeon).", "r²SCAN response to a field in VASP, 4 runs (96 to 101 atoms): 906 to 1,727 s each on 16 vCPUs (AMD EPYC, Intel Xeon).", "r²SCAN+rVV10 force constants in VASP, 4 runs (96 to 101 atoms): 1,015 to 2,172 s each on 16 vCPUs (AMD EPYC, Intel Xeon).", "r²SCAN+rVV10 elastic constants in VASP, 5 runs (96 to 101 atoms): 1,501 to 2,741 s each on 16 vCPUs (AMD EPYC, Intel Xeon).", "HSE06 levels in VASP, 4 runs (96 to 101 atoms): 184 to 368 s each on 16 vCPUs (AMD EPYC, Intel Xeon).", "r²SCAN optical spectrum in VASP, 4 runs (96 to 101 atoms): 1,114 to 1,791 s each on 16 vCPUs (AMD EPYC, Intel Xeon).", "r²SCAN+rVV10 elastic constants in VASP, with no result: 1,768 s on 16 vCPUs (Intel Xeon)."]}